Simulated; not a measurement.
{"molecule": "SnH2(C2H4)", "what": "The cross section and rate for the ionisation of (ethylene)dihydridotin by electrons, with its polarisability, in the gas", "formula": "C2H6Sn", "ligands": {"C2H4": "ethylene"}, "about": "Each species is calculated as one molecule in vacuum, in its lowest form found. Molecules are chosen to fill series, and some have never been made.", "series": ["The ions of MH2(C2H4), in the gas", "The ions of SnH2L (L neutral), in the gas"], "method": {"structure": "The lowest form found of the neutral, a singlet, from starts that the learned potential OrbMol-v2 proposed. It was relaxed in ωB97X-D3(BJ), in PySCF.", "cross_section": "The binary-encounter-Bethe (BEB) model of Kim and Rudd (Phys. Rev. A 50, 3954), a formula with no fitted constant, on the binding and kinetic energies of Hartree–Fock orbitals from PySCF 2.15.1. Those are in def2-TZVP. The level with the largest share (94%) of the orbital that ωB97X-D3(BJ)'s ion lacks is moved to ωB97M-V's vertical ionisation energy, as is any that lies above that, and the others keep Hartree–Fock's energies, which are often too deep. The rates depend strongly on those levels, so they're rougher than the peak. It's the total over all the ions that a collision gives, but leaves out excitation followed by autoionisation. Orbitals of like energies are listed together. Atoms beyond Ne have that basis uncontracted, and SBKJC core potentials, after Huo and Kim (Chem. Phys. Lett. 319, 576). Ionisation from those cores is left out.", "on_G₀W₀'s_levels": "The same sum, on ωB97X-D3(BJ)'s orbitals in that basis, with their binding energies from PySCF's G₀W₀ (density-fitted, by analytic continuation), and with no level moved. Each estimates a band of the photoelectron spectrum, without spin–orbit coupling, though beyond about 20 eV a real band often breaks up into satellites. Levels that DFT puts deeper than 40 eV only keep DFT's energies, and are marked so. A level's make-up is Löwdin's, in the free atoms' orbitals.", "dipole_and_polarisability": "ωB97M-V without its VV10 term, in PySCF, with all electrons in x2c-TZVPPall and diffuse functions. The polarisability is the electronic part alone, from the dipole in small static fields."}, "checks_against_measurements": ["On 13 measured peak cross sections of main-group molecules (etchants, CO2 and halides of Si, Ga, Ge and Sn), BEB on Hartree–Fock's levels is off by a mean of 1.54 Å² (20.6%), and it misses the limits that were set beforehand (20% in values, 50% in their differences, and 85% of those with the right sign). Its mean signed error is -9.8%, and its largest is 3.71 Å². Its differences between related molecules are 38% off, and 10 of the 11 that are clearly not zero have the right sign. On those 13, BEB on G₀W₀'s levels is off by 22.7%, and misses the limits too. On 7 more (alcohols, oxides of nitrogen and C2H2), which are too few to judge, the two are off by 12.5% and 20.6%, or 16.1% and 19.5% with a rough value for SiMe4.", "The rates, and the cross sections away from the peak, aren't checked.", "On 240 measured photoelectron bands up to 20 eV, of 50 small closed-shell molecules with no metal (matched in order), G₀W₀ is off by a mean of 0.24 eV (1.6%) and at most 1.0 eV, which passes the limit of 3% that was set beforehand. On 58 measured first bands of closed shells, many with heavy atoms, G₀W₀ is off by a mean of 0.15 eV (1.3%) and at most 0.5 eV, which passes the limit of 3% that was set beforehand. Radicals' aren't checked.", "On 16 measured polarisabilities (of hydrides, halides, three metallocenes and OsO4), ωB97M-V is off by a mean of 0.31 Å³ (3.6%), which passes the limit of 6% that was set beforehand, as do its trends. It had no case like this one, so this counts as unchecked."], "vertical_ionisation_energy_eV": {"ωB97M-V": 8.13, "PBE0-D3(BJ)": 8.1, "r²SCAN-D4": 8.11, "B2GP-PLYP-D3(BJ)": 8.16, "CCSD(T)": 8.22}, "Hartree–Fock_orbitals_[binding_eV,kinetic_eV,electrons]": [[7.9, 10.4, 2, "moved to the ionisation energy"], [10.8, 12.3, 2], [11.5, 23.7, 2], [14.9, 28.9, 2], [16.6, 9.7, 2], [17.1, 34.5, 2], [18.6, 25.4, 2], [22.7, 33.9, 2], [29.5, 39.8, 2], [306.9, 435.9, 4]], "BEB_cross_section_Å²": {"10 eV": 0.727, "12 eV": 1.69, "15 eV": 3.31, "20 eV": 5.7, "30 eV": 8.76, "50 eV": 10.6, "70 eV": 10.6, "100 eV": 9.78, "200 eV": 7.25, "500 eV": 4.05, "1000 eV": 2.41}, "its_peak": {"eV": 58, "Å²": 10.7}, "BEB_rate_coefficient_for_Maxwellian_electrons_m³_per_s": {"kT = 2 eV": {"value": 8.6e-16, "with_the_methods'_highest_and_lowest_ionisation_energies": [8.1e-16, 8.7e-16]}, "kT = 3 eV": {"value": 4.9e-15, "with_the_methods'_highest_and_lowest_ionisation_energies": [4.7e-15, 5e-15]}, "kT = 5 eV": {"value": 2.4e-14, "with_the_methods'_highest_and_lowest_ionisation_energies": [2.3e-14, 2.4e-14]}, "kT = 10 eV": {"value": 9.6e-14, "with_the_methods'_highest_and_lowest_ionisation_energies": [9.5e-14, 9.6e-14]}}, "on_G₀W₀'s_levels": {"G₀W₀_levels_[binding_eV,kinetic_eV,electrons,make-up]": [[8.1, 11.1, 2, "53% Sn 5p, 24% Sn 5s"], [10.4, 12.5, 2, "63% H 1s, 35% Sn 5p"], [11.3, 25.0, 2, "73% C 2p"], [13.9, 29.2, 2, "51% C 2p, 47% H 1s"], [15.3, 10.1, 2, "51% Sn 5s, 29% H 1s"], [15.6, 34.9, 2, "70% C 2p, 25% H 1s"], [17.1, 25.7, 2, "66% C 2p, 28% H 1s"], [20.4, 34.8, 2, "35% H 1s, 35% C 2s"], [25.4, 40.3, 2, "64% C 2s, 21% H 1s"], [280.7, 435.4, 4, "99% C 1s", "DFT's"]], "BEB_cross_section_Å²": {"10 eV": 0.713, "12 eV": 1.78, "15 eV": 3.48, "20 eV": 6.22, "30 eV": 9.55, "50 eV": 11.5, "70 eV": 11.4, "100 eV": 10.5, "200 eV": 7.76, "500 eV": 4.32, "1000 eV": 2.56}, "its_peak": {"eV": 57, "Å²": 11.5}, "BEB_rate_coefficient_for_Maxwellian_electrons_m³_per_s": {"kT = 2 eV": 8.9e-16, "kT = 3 eV": 5.2e-15, "kT = 5 eV": 2.5e-14, "kT = 10 eV": 1e-13}, "agreement": "Its first level, at 8.12 eV, is within 1% of ωB97M-V's vertical ionisation energy. Its peak is 8% above that on Hartree–Fock's levels, and its rate at kT = 3 eV is 6% above theirs."}, "in_ωB97M-V": {"dipole_moment_D": 2.18, "mean_polarisability_Å³": 11.9}, "atoms_in_ωB97X-D3(BJ)_Å": "Sn 0.000 0.000 0.000; H 0.945 0.393 1.430; H -1.444 -0.389 0.927; C 0.835 -2.472 -0.119; C 0.544 -2.433 1.195; H 1.836 -2.265 -0.482; H 0.115 -2.829 -0.847; H -0.436 -2.712 1.565; H 1.286 -2.147 1.930", "run_times": ["ωB97X-D3(BJ) relaxations of a neutral species, with its vibrations, and its single points in four functionals and with spin–orbit coupling, and its ions at that structure, its Hartree–Fock orbitals and its dipole in small fields, in PySCF (9 atoms): 289 s on 4 vCPUs (AMD EPYC).", "ωB97X-D3(BJ) single points of a neutral and its cation, with the neutral's Hartree–Fock orbitals and G0W0 levels, in PySCF (9 atoms): 39 s on 4 vCPUs (Intel Xeon)."]}